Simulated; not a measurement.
{"formula": "Ta2BeP", "space_group": "P2_1/m", "property": "electric field gradients and quadrupole couplings", "method": {"name": "r²SCAN", "program": "dft", "known_error": "In our tests on 74 crystals, 83 quadrupole couplings of various elements lay typically 10% from the measured ones, and within 25% four times in five, though small ones can be far off."}, "notes": ["The gradients are for atoms at rest. Vzz is the tensor's principal value of largest size. A coupling is the size of eQVzz/h, for the isotope's tabulated quadrupole moment Q (Stone, IAEA, INDC(NDS)-0833, 2021). A site's number counts its element's sites in the structure's order.", "Spin–orbit coupling is left out, which can move the gradients at and beside Ta. In our tests it moved some heavy elements' by next to nothing, and Bi's in Bi₂Se₃ by over half."], "caution": "Some of these results are doubtful; see the notes after them.", "values": {"sites": {"Ta1": {"Vzz_1e21_V_per_m2": -10.9, "asymmetry": 0.08, "isotope": "181Ta", "quadrupole_coupling_size_MHz": 835, "highest_NQR_line_MHz": 179}, "Ta2": {"Vzz_1e21_V_per_m2": -3.87, "asymmetry": 0.4, "isotope": "181Ta", "quadrupole_coupling_size_MHz": 297, "highest_NQR_line_MHz": 62.5}, "Be": {"Vzz_1e21_V_per_m2": -0.2, "asymmetry": 0.98, "isotope": "9Be", "quadrupole_coupling_size_MHz": 0.259, "highest_NQR_line_MHz": 0.149}, "P": {"Vzz_1e21_V_per_m2": -0.73, "asymmetry": 0.79}}}, "structure": {"cell": {"a": 4.853, "b": 3.441, "c": 6.833, "beta": 110.44}, "sites": [["Ta", "2e", 0.2029, 0.25, 0.4295], ["Ta", "2e", 0.2068, 0.25, 0.9245], ["Be", "2e", 0.6459, 0.25, 0.2857], ["P", "2e", 0.6367, 0.25, 0.7831]], "relaxed_in": "r²SCAN", "starting_structure": "a calculated one from the Alexandria database"}, "ground_state": {"method": "r²SCAN", "program": "dft", "energy_above_hull_meV_per_atom": 0, "magnetic_order": "none"}, "notes_on_the_results": {"notes": ["At Ta1, Ta2 and P, a coarser mesh of k-points may change the gradient by up to a quarter, or by 0.04 × 10²¹ V/m² where it is small.", "Where the asymmetry is near 1, Vzz's sign and axis say little."]}, "run_times": {"this_property": ["r²SCAN single point with electric field gradients, 2 runs (8 atoms): 18 s (1,800 k-points) and 26 s (3,744 k-points) on 16 vCPUs (Intel Xeon)."]}}